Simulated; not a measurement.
{"formula": "SnSiF6", "space_group": "C2/c", "property": "large polarons", "method": {"name": "r²SCAN, by Fröhlich's model and Feynman's solution of it, from the band masses, the Born charges and the vibrations at Γ", "program": "dft", "known_error": "In our tests on six simple semiconductors and halides, the electrons' coupling lay within 20% of the value that follows from measurements in five (listed by Devreese, arXiv:cond-mat/0004497) and was half of it in CuCl (whose measured phonon we took from memory), and holes, edges of d or f bands and compounds of Pb, Bi or Po weren't tested."}, "notes": ["Spin–orbit coupling is left out. Where an edge is made of the levels of Sn, other than s levels, it can change that carrier's mass severalfold, and the other values change with the mass.", "Masses are in electron masses, at the polar phonons' energy from each band edge, and α is the Fröhlich coupling. The model leaves out short-range forces, which can trap a carrier whatever its α.", "Here k is in the reciprocal vectors of the cell that is given.", "The remaining notes are on the crystal's structure and ground state.", "The gap of a halide in r²SCAN is typically 25 to 35% too narrow, by our tests."], "caution": "Some of these results are doubtful; see the notes after them.", "structure": {"cell": {"a": 9.285, "b": 4.861, "c": 9.304, "beta": 103.39}, "sites": [["Sn", "4e", 0, 0.2367, 0.25], ["Si", "4c", 0.25, 0.25, 0], ["F", "8f", 0.0942, 0.3955, 0.8871], ["F", "8f", 0.1519, 0.0294, 0.5157], ["F", "8f", 0.2027, 0.3888, 0.1506]], "relaxed_in": "r²SCAN", "starting_structure": "a guess, made by putting other elements into another crystal's structure, and relaxing or resizing it with learned potentials"}, "values": {"electron_frohlich_coupling": 5.84, "electron_polaron_binding_meV": null, "electron_polaron_mass_m_e": null, "hole_frohlich_coupling": 10.6, "hole_polaron_binding_meV": null, "hole_polaron_mass_m_e": null, "mean_longitudinal_polar_phonon_meV": 42}, "ground_state": {"method": "r²SCAN", "program": "dft", "energy_above_hull_meV_per_atom": 0, "magnetic_order": "none"}, "notes_on_the_results": {"notes": ["ε∞ is 2.56 and ε₀ is 19.0, and 1/ε∞ − 1/ε₀, as a mean over directions, is 0.335. The longitudinal polar modes that screen most lie between 20 and 104 meV. One mean stands for them only roughly.", "Electrons, at the zone-boundary point k = (1, 0, 0): the conductivity mass is 0.83, and α uses ⟨√m⟩² = 0.84. Summed over the polar modes, α is 5.84, and with a mean phonon of 42 meV the length √(ħ/2mω) is 10.3 Å. The polaron is bound by 275 meV, and its mass is 5.7. The polaron's binding and mass count as no value, since so strongly coupled a carrier may well trap itself and hop, which a large polaron's model doesn't describe. Another valley at Γ, 0.08 eV further from the gap, is left out.", "Holes, at the zone-boundary point k = (1, 0, 0): the conductivity mass is 2.0, and α uses ⟨√m⟩² = 2.8. Summed over the polar modes, α is 10.59, and with a mean phonon of 42 meV the length √(ħ/2mω) is 5.7 Å. The polaron is bound by 623 meV, and its mass is 1800. With the band's anisotropy, the coupling is taken to add to the polaron's mass as α = 15.40 would in a round band. By direction and band, the masses run from about 0.80 to 9.3 or more, so one mass stands for them only roughly. The polaron's binding and mass count as no value, since so strongly coupled a carrier may well trap itself and hop, which a large polaron's model doesn't describe."]}, "run_times": {"this_property": ["r²SCAN DFPT Γ-point phonons, permittivity and Born charges with their ground state (16 atoms, 50 k-points, further k-points of its own for the field's response): 39 s on 16 vCPUs (Intel Xeon).", "r²SCAN single point with band energies (16 atoms, 50 k-points, bands at 105 k-points): 11 s on 16 vCPUs (Intel Xeon).", "r²SCAN single point with band energies, 6 runs (16 atoms, 50 k-points): from 9 s to 20 s (both of those: bands at 5 k-points) on 4 vCPUs (Intel Xeon), summing to 73 s.", "Together these used 18 vCPU-minutes."]}}